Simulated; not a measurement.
{"material": "amorphous SiO₂/largely crystalline HfO₂ with an oxide layer of C", "family": "dipole layers between amorphous silica and largely crystalline hafnia", "design": {"dopant": "C", "codopant": null, "share": 50}, "added_cations_1e14_per_cm2": {"C": 7.26}, "method": "Learned potentials made this structure. NEP89 quenched the two films, and PET-MAD relaxed them, and then, with every mass set to 25 u, melted the middle of the stack at 5000 K, held it at 3200 K for 4.5 ps, cooled it to 1400 K in 9 ps and then to 100 K, and relaxed it. r²SCAN at 500 eV (PAW, Γ point, dipole correction) then relaxed it for up to 12 steps, towards 0.12 eV/Å. Atoms tagged 0 stayed where the potentials put them, and those tagged 2 moved as one body. The undoped stacks' and crystalline oxides' values were calculated beforehand in the DFT code, with the same PAW files. A threshold shift is the vacuum step of a blank, which is the same stack with a layer of HfO₂, less this stack's. In trials with C alone, no chain of bonds joined the silica to the hafnia in 12 of 16 cells. The shift of such a cell is that of two separate faces with the oxide between them, and not of a bonded gate stack. About half of the carbon was free CO₂.", "check_against_measurements": "This method missed its check: for six elements, differences between mean shifts were 0.32 V off, where 0.25 was allowed and predicting no change gives 0.44. That supports a large change's direction, and not its size. The other quantities are unchecked. No measured shift was compared for C.", "limits": "There is no silicon channel, gate metal or fixed charge, and the layer was put at the interface by hand. The potentials have no explicit long-range electrostatics. PET-MAD's energies favour large dipoles more than r²SCAN's do, so it probably exaggerates differences between layers. The slab's free faces can set its gap. The melt's height is fixed by an assumed volume for each oxide, which the added thickness mostly repeats.", "note": "This is one small glass. Its step scatters from glass to glass by 0.6 to 1.2 V, depending on the layer, so only the mean of many is a prediction. A state's shares are as the DFT code divides it among the atoms, and another division would give other shares.", "zero_of_the_shifts": "The blank only adds HfO₂ to HfO₂, which should shift nothing, yet its vacuum step lies 0.26 ± 0.05 V from that of the stack with no layer, for an unknown cause. So the zero of these shifts is unsure by about that much, and those from the blank were mostly more negative than the measured ones.", "left_out_of_the_mean_because": "the gap was under 0.2 eV", "r2SCAN": {"vacuum_step_hafnia_less_silica_eV": -0.919, "slab_gap_eV": 0.013, "highest_filled_state_shares": {"Si": 0.04, "O": 0.95, "Hf": 0.0, "C": 0.0}, "lowest_empty_state_shares": {"Si": 0.04, "O": 0.96, "Hf": 0.0, "C": 0.0}, "threshold_shift_V": -0.59, "largest_force_left_eV_per_angstrom": 0.244, "dopants": {"C": {"effective_coordination_number": 1.87, "oxygen_bond_angstrom": 1.157, "share_of_its_oxygens_on_Si": 0.0, "share_of_its_oxygens_on_Hf": 0.2}}, "Si_O_Si_bridges": 47, "oxygens_on_one_Si": 2, "O_O_bonds": 0}, "structure_from_the_learned_potentials": {"cell_angstrom": [10.5, 10.5, 31.0], "elements": "Si O O O O O O Si O Si O O Si O Si Si O O O O O O O Si O Si Si Si O Si O O Si O Si O O O Si Si O O O O O O Si Si O O O O O O Si Si O O O O O Si Si O O O O Si O Si O Si O Hf Hf O Hf Hf Hf O O Hf Hf O O Hf Hf O Hf O O O O O O O Hf O Hf Hf O O O Hf O O O O O O Hf O O Hf O O O Hf O O O Hf O O O Hf O Hf O O O O O O O Hf Hf O Hf Hf O O O O C C O O O C C C C O O O C O O O O O O O O C O O", "tags": "000101010101000101100110101010011100000101101001111000110010110010111110122221212221221211212122211112212211221111111222222112211121212112212111111111111111111111111111", "positions_angstrom": [[4.192, 7.309, 6.575], [10.113, 2.678, 7.251], [5.676, 0.878, 5.453], [4.268, 6.374, 10.377], [7.445, 2.252, 6.958], [3.836, 0.326, 11.513], [2.158, 2.069, 6.73], [5.849, 8.28, 12.002], [2.629, 6.923, 6.348], [1.65, 2.047, 12.882], [1.363, 6.406, 8.676], [9.966, 4.386, 9.318], [7.486, 5.762, 8.909], [6.693, 7.176, 8.796], [5.198, 10.013, 6.272], [8.509, 0.305, 10.082], [8.448, 8.192, 6.708], [7.173, 7.371, 12.05], [7.676, 5.42, 10.456], [10.499, 6.681, 6.308], [5.989, 3.708, 5.585], [4.156, 2.615, 11.108], [9.711, 7.065, 11.331], [3.377, 1.341, 7.525], [2.629, 10.252, 15.797], [1.363, 6.176, 7.048], [9.972, 10.429, 12.69], [5.959, 2.256, 6.335], [2.013, 7.618, 11.575], [1.162, 3.162, 7.411], [6.44, 9.789, 7.293], [9.784, 0.077, 11.077], [0.966, 4.875, 9.495], [0.081, 8.931, 12.971], [8.837, 1.728, 7.556], [5.156, 6.067, 6.216], [8.263, 9.516, 9.112], [6.666, 4.734, 7.955], [5.213, 7.354, 9.413], [1.558, 5.009, 12.638], [4.788, 8.552, 5.669], [5.9, 1.524, 13.072], [1.361, 4.979, 11.033], [4.737, 2.256, 7.435], [7.231, 0.562, 11.038], [1.644, 3.34, 8.967], [6.424, 5.077, 6.361], [7.003, 0.381, 12.623], [8.483, 0.29, 13.329], [3.179, 1.858, 13.499], [1.23, 3.569, 13.295], [8.926, 6.031, 8.226], [8.643, 1.626, 9.163], [3.774, 10.405, 6.941], [4.413, 1.609, 12.421], [8.309, 6.232, 11.754], [4.245, 7.67, 8.173], [7.83, 5.786, 5.861], [6.18, 9.542, 12.931], [1.404, 4.589, 6.725], [3.118, 5.473, 12.706], [0.49, 7.504, 12.254], [8.938, 6.659, 6.715], [8.978, 0.225, 6.943], [0.524, 0.982, 13.389], [2.813, 1.052, 9.022], [0.705, 6.239, 13.298], [3.077, 1.459, 10.54], [1.669, 1.828, 11.275], [3.447, 6.779, 11.766], [5.479, 8.602, 10.448], [8.029, 9.513, 7.501], [7.834, 9.573, 21.861], [9.583, 1.492, 25.12], [4.335, 9.325, 24.019], [0.836, 7.886, 25.544], [6.084, 1.49, 25.121], [0.832, 3.059, 20.234], [9.583, 6.741, 25.119], [4.33, 9.569, 21.855], [2.585, 8.208, 23.727], [7.833, 9.328, 24.022], [2.584, 6.738, 25.116], [4.331, 4.321, 21.848], [0.831, 5.445, 25.486], [0.834, 4.074, 24.018], [9.582, 5.73, 21.374], [7.829, 5.448, 25.493], [2.583, 0.481, 21.369], [0.828, 9.572, 21.864], [7.835, 2.64, 25.546], [9.585, 9.591, 19.918], [6.084, 2.96, 23.731], [9.584, 7.135, 19.853], [7.835, 7.889, 25.547], [4.333, 7.886, 25.545], [7.832, 4.078, 24.021], [2.582, 7.144, 19.848], [7.831, 8.318, 20.24], [6.081, 0.478, 21.374], [0.831, 8.0, 17.738], [2.584, 2.958, 23.726], [4.332, 2.637, 25.545], [4.337, 8.313, 20.231], [7.829, 0.198, 25.495], [9.572, 0.239, 23.536], [3.687, 3.804, 16.767], [4.327, 6.853, 21.658], [0.836, 2.636, 25.544], [2.579, 0.234, 23.534], [2.581, 5.735, 21.374], [7.838, 6.854, 21.661], [9.175, 2.908, 16.707], [4.344, 3.061, 20.231], [8.513, 5.301, 13.016], [0.832, 6.855, 21.66], [0.826, 1.596, 21.648], [0.834, 9.324, 24.018], [9.583, 8.212, 23.731], [6.079, 0.237, 23.535], [0.831, 0.195, 25.488], [4.334, 4.075, 24.018], [2.58, 5.484, 23.534], [4.336, 1.594, 21.647], [9.552, 4.349, 19.904], [6.084, 6.738, 25.12], [6.078, 5.487, 23.533], [6.08, 5.738, 21.382], [2.558, 4.363, 19.911], [2.569, 9.601, 19.909], [4.334, 0.195, 25.49], [4.428, 8.281, 17.814], [6.085, 8.211, 23.732], [6.113, 4.36, 19.919], [9.572, 5.488, 23.534], [7.825, 3.061, 20.299], [9.576, 0.477, 21.375], [9.584, 2.962, 23.731], [2.584, 1.489, 25.118], [0.829, 8.318, 20.244], [4.334, 5.444, 25.489], [6.09, 9.6, 19.916], [7.833, 4.326, 21.884], [0.82, 4.32, 21.855], [4.042, 3.464, 17.771], [1.52, 10.478, 16.046], [2.58, 1.906, 19.858], [5.79, 1.628, 16.472], [5.563, 5.841, 15.22], [10.191, 2.972, 17.233], [3.841, 7.827, 16.915], [5.807, 0.509, 16.17], [5.616, 5.093, 14.33], [7.781, 7.993, 17.77], [7.798, 5.795, 17.037], [6.103, 1.906, 19.857], [0.71, 6.945, 17.251], [3.246, 7.363, 16.05], [9.548, 1.902, 19.855], [0.417, 0.198, 16.321], [5.826, 9.89, 15.876], [0.72, 3.039, 17.788], [6.084, 7.144, 19.876], [4.521, 7.61, 12.655], [0.586, 5.91, 16.772], [7.778, 6.886, 17.392], [7.828, 1.601, 21.7], [5.656, 4.328, 13.469]]}, "structure_after_r2SCAN": {"cell_angstrom": [10.5, 10.5, 31.0], "elements": "Si O O O O O O Si O Si O O Si O Si Si O O O O O O O Si O Si Si Si O Si O O Si O Si O O O Si Si O O O O O O Si Si O O O O O O Si Si O O O O O Si Si O O O O Si O Si O Si O Hf Hf O Hf Hf Hf O O Hf Hf O O Hf Hf O Hf O O O O O O O Hf O Hf Hf O O O Hf O O O O O O Hf O O Hf O O O Hf O O O Hf O O O Hf O Hf O O O O O O O Hf Hf O Hf Hf O O O O C C O O O C C C C O O O C O O O O O O O O C O O", "tags": "000101010101000101100110101010011100000101101001111000110010110010111110122221212221221211212122211112212211221111111222222112211121212112212111111111111111111111111111", "positions_angstrom": [[4.192, 7.309, 6.575], [10.113, 2.678, 7.251], [5.676, 0.878, 5.453], [4.261, 6.364, 10.358], [7.445, 2.252, 6.958], [3.827, 0.266, 11.51], [2.158, 2.069, 6.73], [5.863, 8.201, 12.027], [2.629, 6.923, 6.348], [1.648, 2.02, 12.889], [1.363, 6.406, 8.676], [9.998, 4.424, 9.1], [7.486, 5.762, 8.909], [6.693, 7.176, 8.796], [5.198, 10.013, 6.272], [8.508, 0.303, 10.086], [8.448, 8.192, 6.708], [7.128, 7.209, 12.114], [7.72, 5.376, 10.435], [10.499, 6.681, 6.308], [5.989, 3.708, 5.585], [4.171, 2.557, 11.125], [9.693, 7.058, 11.328], [3.377, 1.341, 7.525], [3.462, 10.573, 16.482], [1.363, 6.176, 7.048], [9.975, 10.417, 12.688], [5.959, 2.256, 6.335], [1.999, 7.583, 11.548], [1.162, 3.162, 7.411], [6.44, 9.789, 7.293], [9.786, 0.073, 11.074], [0.989, 4.888, 9.467], [0.076, 8.913, 12.949], [8.837, 1.728, 7.556], [5.156, 6.067, 6.216], [8.263, 9.516, 9.112], [6.666, 4.734, 7.955], [5.213, 7.354, 9.413], [1.527, 4.979, 12.622], [4.788, 8.552, 5.669], [5.884, 1.439, 13.09], [1.236, 4.948, 11.029], [4.737, 2.256, 7.435], [7.227, 0.525, 11.047], [1.644, 3.34, 8.967], [6.424, 5.077, 6.361], [7.009, 0.326, 12.632], [8.489, 0.253, 13.329], [3.173, 1.802, 13.502], [1.24, 3.545, 13.298], [8.926, 6.031, 8.226], [8.643, 1.626, 9.163], [3.774, 10.405, 6.941], [4.408, 1.538, 12.43], [8.335, 6.173, 11.739], [4.245, 7.67, 8.173], [7.83, 5.786, 5.861], [6.24, 9.456, 12.944], [1.404, 4.589, 6.725], [3.094, 5.424, 12.634], [0.486, 7.493, 12.242], [8.938, 6.659, 6.715], [8.978, 0.225, 6.943], [0.517, 0.967, 13.39], [2.813, 1.052, 9.022], [0.699, 6.227, 13.282], [3.085, 1.418, 10.551], [1.68, 1.806, 11.278], [3.436, 6.755, 11.747], [5.516, 8.564, 10.476], [8.029, 9.513, 7.501], [7.77, 9.147, 21.142], [9.521, 1.062, 24.406], [4.273, 8.895, 23.305], [0.774, 7.456, 24.829], [6.022, 1.06, 24.406], [0.77, 2.632, 19.528], [9.521, 6.311, 24.405], [4.267, 9.142, 21.131], [2.523, 7.778, 23.012], [7.771, 8.898, 23.308], [2.522, 6.308, 24.402], [4.27, 3.9, 21.14], [0.769, 5.015, 24.771], [0.772, 3.644, 23.303], [9.522, 5.296, 20.671], [7.767, 5.018, 24.778], [2.522, 0.046, 20.658], [0.771, 9.153, 21.138], [7.773, 2.21, 24.832], [9.511, 9.15, 19.206], [6.022, 2.53, 23.017], [9.529, 6.684, 19.132], [7.773, 7.459, 24.832], [4.271, 7.456, 24.831], [7.77, 3.648, 23.306], [2.519, 6.705, 19.128], [7.769, 7.878, 19.534], [6.018, 0.037, 20.666], [0.691, 7.707, 17.086], [2.522, 2.528, 23.011], [4.27, 2.207, 24.83], [4.28, 7.869, 19.52], [7.767, -0.232, 24.781], [9.51, -0.192, 22.821], [3.757, 3.634, 16.099], [4.265, 6.43, 20.947], [0.774, 2.206, 24.83], [2.517, -0.196, 22.82], [2.519, 5.308, 20.672], [7.778, 6.429, 20.948], [9.262, 2.471, 15.917], [4.278, 2.628, 19.53], [8.68, 5.188, 12.936], [0.77, 6.433, 20.95], [0.764, 1.174, 20.926], [0.772, 8.894, 23.304], [9.521, 7.782, 23.017], [6.017, -0.193, 22.82], [0.769, -0.235, 24.773], [4.272, 3.645, 23.304], [2.518, 5.054, 22.819], [4.269, 1.164, 20.938], [9.493, 3.91, 19.198], [6.022, 6.308, 24.405], [6.016, 5.057, 22.819], [6.017, 5.299, 20.678], [2.504, 3.923, 19.215], [2.516, 9.168, 19.181], [4.272, -0.235, 24.776], [4.413, 7.798, 17.091], [6.023, 7.781, 23.017], [6.035, 3.909, 19.217], [9.51, 5.058, 22.82], [7.759, 2.624, 19.575], [9.515, 0.046, 20.66], [9.522, 2.532, 23.017], [2.522, 1.058, 24.403], [0.77, 7.883, 19.536], [4.272, 5.014, 24.775], [6.034, 9.151, 19.206], [7.77, 3.898, 21.158], [0.757, 3.898, 21.138], [4.024, 3.198, 17.099], [2.308, 10.576, 16.634], [2.519, 1.463, 19.124], [6.392, 2.029, 16.261], [5.721, 5.939, 14.926], [10.231, 2.661, 16.505], [3.702, 7.549, 16.198], [6.49, 0.875, 16.15], [5.783, 5.159, 14.064], [7.75, 7.307, 17.014], [7.657, 4.994, 16.793], [6.032, 1.451, 19.138], [0.371, 6.681, 16.615], [2.996, 7.306, 15.319], [9.494, 1.463, 19.117], [1.15, 0.068, 16.735], [6.599, 10.228, 16.024], [0.731, 2.863, 17.092], [6.023, 6.688, 19.156], [4.5, 7.577, 12.65], [0.067, 5.679, 16.138], [7.689, 6.14, 16.902], [7.769, 1.176, 20.969], [5.828, 4.378, 13.213]]}, "run_times": ["melt and quench of 2 cells with the learned potential PET-MAD, 64 runs (168 atoms): 2,936 to 5,599 s each on 4 vCPUs (AMD EPYC).", "r²SCAN relaxation, 125 runs (168 atoms): 223 to 1,000 s each on 16 vCPUs (AMD EPYC, Intel Xeon).", "HSE06 single point, 3 runs (168 atoms): 396 to 629 s each on 16 vCPUs (AMD EPYC).", "r²SCAN relaxation (168 atoms): 431 s on 16 vCPUs (AMD EPYC)."]}